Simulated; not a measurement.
{"formula": "KInS2", "space_group": "I4/mcm", "property": "phonon spectrum", "method": {"name": "harmonic phonons by finite displacements in r²SCAN", "program": "The DFT code for the forces and phonopy 4.13 for the interpolation, with our own scripts for the force constants and sums", "known_error": "In our tests of r²SCAN on insulators without moments, the highest optical frequency at Γ, without any longitudinal shift, was typically 1.3% from the measured one (91 crystals) and the entropy at 298 K 1.2% (62), with nine in ten within about 6 and 4%, but one soft polar mode was 30% too low."}, "notes": ["The force constants are from frozen waves at 7 distinct wavevectors, on a superlattice that is at least 13 Å across.", "The LO–TO splitting is from Born charges and ε∞ found by perturbation theory with r²SCAN.", "The sums over the modes are given whether or not the crystal survives to each temperature, and leave out anharmonicity and thermal expansion.", "An instability between the calculated wavevectors could be missed, as could a weak one to a uniform strain.", "The Debye temperature is that of a Debye spectrum with the same mean frequency, and can lie far from the usual one, which rests on the sound waves.", "The dispersion's lines are in the reciprocal axes of the conventional cell, and run from Γ up to the wave that doubles the primitive cell. A point with * is interpolated, which is least sure for the lowest branches, and can make a real mode imaginary. At ζ = 0 the longitudinal modes have their shift for that direction.", "Wavevectors q are in the reciprocal axes of the conventional cell.", "The remaining notes are on the crystal's structure and ground state.", "The gap in r²SCAN is typically 20 to 30% too narrow, by our tests."], "caution": "The crystal's structure or ground state is in some doubt; see the notes after the results.", "structure": {"cell": {"a": 7.809, "c": 6.718}, "sites": [["K", "4a", 0, 0, 0.25], ["In", "4b", 0, 0.5, 0.25], ["S", "8h", 0.1676, 0.6676, 0]], "relaxed_in": "r²SCAN", "starting_structure": "a calculated one from the Materials Cloud three-dimensional crystals database, as copied in the data set Massive Atomic Diversity"}, "values": {"has_imaginary_modes": false, "highest_frequency_cm-1": 341, "optical_frequencies_at_gamma_cm-1": [77, 77, 80, 98, 98, 113, 113, 123, 142, 160, 161, 167, 167, 249, 262, 262, 268, 285, 285, 309, 341], "frequencies_at_zone_boundary_cm-1": {"q = (1/2, 1/2, 0)": [43, 57, 61, 65, 82, 84, 88, 96, 96, 131, 133, 143, 160, 164, 167, 170, 250, 253, 263, 275, 285, 311, 318, 339], "q = (0, 0, 1)": [47, 47, 53, 68, 68, 75, 101, 101, 109, 124, 124, 145, 160, 160, 171, 179, 251, 251, 261, 281, 312, 313, 313, 332], "q = (1/2, 0, 1/2)": [53, 53, 68, 68, 97, 97, 111, 111, 117, 117, 124, 124, 144, 144, 161, 161, 258, 258, 277, 277, 306, 306, 323, 323]}, "dispersion_cm-1": {"(ζ, 0, 0)": {"ζ = 0": [0, 0, 0, 77, 77, 80, 98, 98, 113, 117, 123, 142, 160, 161, 167, 194, 249, 262, 262, 268, 285, 309, 321, 341], "ζ = 1/4*": [19, 19, 38, 76, 79, 79, 97, 99, 112, 113, 125, 146, 156, 162, 169, 190, 249, 259, 262, 271, 288, 309, 320, 340], "ζ = 1/2": [34, 36, 60, 72, 78, 79, 96, 100, 108, 113, 129, 148, 152, 165, 170, 181, 250, 255, 261, 276, 296, 310, 318, 338], "ζ = 3/4*": [43, 48, 55, 69, 72, 76, 99, 101, 111, 118, 126, 144, 158, 162, 174, 175, 250, 252, 261, 280, 307, 311, 315, 334], "ζ = 1": [47, 47, 53, 68, 68, 75, 101, 101, 109, 124, 124, 145, 160, 160, 171, 179, 251, 251, 261, 281, 312, 313, 313, 332]}, "(ζ, ζ, 0)": {"ζ = 0": [0, 0, 0, 77, 77, 80, 98, 98, 113, 117, 123, 142, 160, 161, 167, 194, 249, 262, 262, 268, 285, 309, 321, 341], "ζ = 1/8*": [14, 16, 26, 76, 78, 80, 98, 98, 110, 118, 124, 144, 159, 161, 169, 191, 249, 260, 262, 270, 285, 309, 321, 341], "ζ = 1/4*": [27, 32, 46, 74, 80, 80, 97, 97, 103, 121, 126, 147, 155, 162, 171, 183, 249, 257, 263, 273, 285, 310, 321, 340], "ζ = 3/8*": [38, 48, 58, 69, 82, 83, 94, 96, 96, 128, 129, 145, 157, 163, 171, 173, 250, 254, 263, 274, 285, 311, 319, 339], "ζ = 1/2": [43, 57, 61, 65, 82, 84, 88, 96, 96, 131, 133, 143, 160, 164, 167, 170, 250, 253, 263, 275, 285, 311, 318, 339]}, "(0, 0, ζ)": {"ζ = 0": [0, 0, 0, 77, 77, 85, 98, 98, 113, 113, 123, 142, 160, 161, 167, 167, 262, 262, 268, 285, 285, 309, 326, 341], "ζ = 1/4*": [23, 23, 65, 73, 73, 98, 101, 101, 113, 113, 127, 138, 145, 156, 163, 163, 260, 260, 271, 289, 289, 304, 328, 335], "ζ = 1/2": [42, 42, 63, 63, 105, 105, 111, 116, 116, 119, 119, 125, 128, 157, 158, 158, 256, 256, 274, 295, 298, 298, 322, 331], "ζ = 3/4*": [48, 48, 63, 63, 74, 92, 103, 103, 115, 122, 122, 138, 158, 158, 163, 167, 252, 252, 267, 286, 308, 308, 314, 332], "ζ = 1": [47, 47, 53, 68, 68, 75, 101, 101, 109, 124, 124, 145, 160, 160, 171, 179, 251, 251, 261, 281, 312, 313, 313, 332]}}, "density_of_states": {"bin_width_cm-1": 20, "percent_of_modes": [0, 2, 7, 10, 9, 12, 8, 10, 8, 0, 0, 0, 8, 7, 4, 9, 5, 0]}, "mean_frequency_cm-1": 169, "mean_frequency_by_element_cm-1": {"K": 109, "In": 126, "S": 220}, "debye_temperature_of_the_mean_frequency_K": 324, "widest_gap_cm-1": 55, "branch_groups": [{"branches": 16, "range_cm-1": [0, 194], "kinetic_energy_percent": {"K": 37, "S": 33, "In": 30}}, {"branches": 8, "range_cm-1": [249, 341], "kinetic_energy_percent": {"S": 85, "In": 15}}], "zero_point_energy_meV_per_atom": 31.4, "vibrational_free_energy_meV_per_atom": {"50 K": 31, "100 K": 26, "200 K": 5, "298 K": -26, "600 K": -165, "1000 K": -409}, "vibrational_entropy_J_per_K_mol_atoms": {"50 K": 4.7, "100 K": 13.0, "200 K": 26.2, "298 K": 35.2, "600 K": 52.0, "1000 K": 64.6}, "isochoric_heat_capacity_J_per_K_mol_atoms": {"50 K": 8.4, "100 K": 15.8, "200 K": 21.6, "298 K": 23.3, "600 K": 24.5, "1000 K": 24.8}, "isochoric_specific_heat_at_298_K_J_per_g_K": 0.427, "mean_on_site_force_constant_N_per_m": {"K": 29, "In": 162, "S": 105}, "rms_displacement_along_one_axis_at_298_K_Å": {"K": 0.149, "In": 0.116, "S": 0.119}, "rms_displacement_along_one_axis_at_0_K_Å": {"K": 0.066, "In": 0.042, "S": 0.056}, "rms_displacement_by_axis_at_298_K_Å": {"K": {"c": 0.137, "perpendicular to c": 0.154}, "In": {"c": 0.094, "perpendicular to c": 0.126}, "S": {"c": 0.111, "perpendicular to c": 0.122}}}, "ground_state": {"method": "r²SCAN", "program": "dft", "energy_above_hull_meV_per_atom": 25, "magnetic_order": "none"}, "notes_on_the_results": {"notes": ["The optical frequencies at Γ are without the shift of the longitudinal modes, which takes none above the highest.", "The zone's boundary is listed only where a wave doubles the cell. The softest mode there has 68% of its kinetic energy on In and 30% on S, and moves the atoms mostly along c.", "The remaining notes are on the crystal's structure and ground state.", "The crystal lies 25 meV per atom above another structure of this formula, a measured one (COD 8104474) in space group C2/c."]}, "run_times": {"this_property": ["r²SCAN single point, 7 runs (8 atoms, 128 k-points): 19 to 50 s each on 4 vCPUs (Intel Xeon), summing to 4.0 min.", "r²SCAN single point, 21 runs: from 6 s (16 atoms, 64 k-points) to 45 s (32 atoms, 32 k-points) on 16 vCPUs, summing to 6.1 min.", "r²SCAN DFPT permittivity and Born charges with their ground state (8 atoms, 72 k-points, further k-points of its own for the field's response): 28 s on 4 vCPUs (Intel Xeon).", "phonopy, phonon spectrum and thermal properties from given force constants (8 atoms): 2 s on 4 vCPUs (AMD EPYC).", "phonopy, phonon density of states from given force constants (8 atoms): 2 s on 4 vCPUs (AMD EPYC).", "phonopy, phonon dispersion from given force constants (8 atoms): 1 s on 4 vCPUs (AMD EPYC).", "Together these used 1.9 vCPU-hours."]}}